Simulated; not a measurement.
{"subject": "Diffusion of one Au adatom on Au(111)", "series": ["Adatoms on Au(111), in which the adatom changes", "Au adatoms on metals' close-packed faces, in which the substrate's metal changes", "Metals' own adatoms on metals' close-packed faces, in which the metal changes"], "substrate": "The cell has Au₆₄ and one adatom, in 11.60 × 11.60 Å at 60°, and is 22.6 Å high. It was cut from the fcc crystal (a = 4.101 Å in r²SCAN+rVV10), with close-packed rows along x, and its lowest 32 atoms are held. The clean slab was relaxed in each semilocal method, also from one random shake, which found nothing lower by over 0.02 eV. No other reconstruction was tried, whatever the real face does.", "method": {"r²SCAN+rVV10": "Plane-wave PAW in the DFT code, with a cutoff of 450 eV (the middle of a smooth one), 3 × 3 k-points centred on Γ, Gaussian smearing of 0.15 eV extrapolated to zero, and a dipole correction. Sites and saddles were run without spin, unless a test of each found a lower magnetic state. Each site and saddle is converged to 0.03 eV/Å on DFT's own forces, and each saddle's DFT curvature along its path is negative or nearly zero, unless a doubt says otherwise. Forces had an SCF tolerance of 1e-6 eV an atom, which is looser than the default. Each energy had the default, and the program's search for lower electronic states.", "PBEsol": "Converged in the same way at its own lattice constant (-0.4%), with a cutoff of 420 eV. Its points began at r²SCAN+rVV10's, and it had no search of its own for other sites or paths.", "RPBE": "Converged in the same way at its own lattice constant (+2.4%), with a cutoff of 420 eV. Its points began at r²SCAN+rVV10's, and it had no search of its own for other sites or paths.", "search": "The learned potential PET-MAD-S v1.6.0, corrected to this case's 9 r²SCAN+rVV10 points, proposed the structures. From 6 unlike places it found 2 sites and traced 2 paths between sites, and 4 exchanges with one surface atom, of which DFT followed the lowest if it came within about 0.6 eV of the hops. Every energy here is DFT's, but which sites a saddle joins, and the stability of each point in other directions, rest on that corrected potential.", "left_out": "The energies have no zero-point or thermal part, and no spin–orbit coupling. The cell is neutral, and the surface has no defects but those named."}, "known_errors": ["Against 87 measured barriers on flat faces, mostly of metals, r²SCAN+rVV10's median error is 26% (0.08 eV), more often too high than too low, which misses our mark of 20%. Between cases that share an adatom or a substrate and differ by over 0.1 eV, it has the right order in 169 of 186 pairs, with a mean error of 47% of the mean difference. The measurements have errors too, and those of different laboratories sometimes differ severalfold. On the 67 that all three have, the median errors are 25% in r²SCAN+rVV10, 26% in PBEsol and 19% in RPBE.", "Against 26 measured adsorption energies of metal atoms, nearly all on metals, r²SCAN+rVV10's median error is 26% (0.53 eV; always guessing the measured median gives 15%), and it binds too strongly in 21. That misses our mark of 10%.", "A harder search from other starts, begun on another potential, was made for 24 random cases of this sort. It changed none of 31 barriers by over 0.03 eV, and 2 more had a value in only one of the searches. Rearranged structures are only met by chance, and it met one over 0.1 eV below the usual search's lowest in 1 of those cases. In one its lowest site was 1.6 eV (20%) higher.", "In 15 random cases on flat metals, two more layers with a finer k-mesh and more vacuum changed barriers by a mean of 0.01 eV (2% of their mean size) and at most 0.03 eV, and adsorption energies by a mean of 0.04 eV (1% or less of their mean size) and at most 0.14 eV. In 1 case the larger cell gave no barrier. In one more the two cells' lowest sites were unlike structures, 2.8 eV apart.", "In 11 random cases on flat metals, a wider cell changed barriers by a mean of 0.01 eV (3% of their mean size) and at most 0.07 eV, and adsorption energies by a mean of 0.04 eV (1% of their mean size) and at most 0.11 eV. In one more the two cells' lowest sites were unlike structures, 1.1 eV apart."], "meanings": "An adsorption energy is from the clean slab and the free atom, and is negative where the atom binds. A barrier for hopping is the highest saddle on the lowest route that was found from the adatom's lowest site to a copy of it, less that site's energy. A structure counts as rearranged, and not as a site, if an atom of the slab has left its place, or if the adatom lies over 2 Å below where it would touch the slab from above (by covalent radii).", "energies_eV": {"barrier for hopping, in the easiest direction": {"r²SCAN+rVV10": 0.131, "PBEsol": 0.142, "RPBE": 0.117}, "adsorption energy": {"r²SCAN+rVV10": -2.966, "PBEsol": -2.894, "RPBE": -1.977}}, "agreement_between_methods": ["The barrier for hopping spans 0.025 eV among these 3 methods, or 19% of their mean size.", "The adsorption energy spans 0.989 eV among these 3 methods, or 38% of their mean size.", "They agree on the sign of each energy that more than one of them gives."], "rates_per_second": {"about": "At 25, 100, 250 and 400 °C, for crossing one copy of that saddle from the site that its barrier counts from, by transition-state theory with no tunnelling or recrossing. Every method takes r²SCAN+rVV10's prefactors, which treat the adatom alone, on a held slab, as a quantum harmonic oscillator. The prefactors haven't been checked against measurements, and an error of 0.1 eV in a barrier changes a rate 49-fold at 25 °C and 5.6-fold at 400 °C.", "hopping, in the easiest direction": {"prefactor": "1.4e12, 1.4e12, 1.4e12, 1.4e12 (from vibrations of 1.8, 1.8 and 3.3 THz at the site, and 2.4 and 3.3 THz across the saddle)", "note": "The barrier is under 3 kT from 250 °C in r²SCAN+rVV10 and RPBE, and from 400 °C in PBEsol. The motion is then no longer by separate hops, and the rate is only a scale.", "r²SCAN+rVV10": "8.7e9, 2.4e10, 7.8e10, 1.5e11", "PBEsol": "5.7e9, 1.7e10, 6.1e10, 1.2e11", "RPBE": "1.5e10, 3.8e10, 1.1e11, 1.9e11", "fastest_over_slowest": "2.6, 2.2, 1.7, 1.5"}}, "routes_in_r²SCAN+rVV10": {"barrier for hopping, in the easiest direction": "Routes of this height span the whole plane. On the corrected potential one of them has 2 moves, of 1.7 and 1.7 Å, and advances by (1.4, -2.5) Å."}, "sites_and_saddles_in_r²SCAN+rVV10": {"lowest site": {"place": "an fcc hollow (above no atom of the second layer)", "nearest_neighbours_A": "3 Au at 2.68", "height_over_the_clean_slab's_outermost_atom_A": 1.98, "most_displaced_atom_of_the_slab": "Au, by 0.12 Å", "adatom's_Bader_charge_e": -0.08, "adatom's_Hirshfeld_moment_muB": 0.0, "change_in_the_work_function_eV": -0.2, "atoms_around_the_adatom_A": "Au 0.00 0.00 0.00; Au 0.00 1.79 -1.99; Au -1.55 -0.90 -1.99; Au 1.55 -0.90 -1.99; Au 2.92 1.68 -2.00; Au 0.00 -3.37 -2.00; Au -2.92 1.68 -2.00"}, "saddle of the hop": {"energy_over_the_lowest_site_eV": 0.131, "place": "a bridge", "nearest_neighbours_A": "2 Au at 2.63, 1 Au at 3.04, 1 Au at 3.14", "height_over_the_clean_slab's_outermost_atom_A": 1.98, "most_displaced_atom_of_the_slab": "Au, by 0.21 Å", "adatom's_Bader_charge_e": -0.08, "adatom's_Hirshfeld_moment_muB": 0.0, "change_in_the_work_function_eV": -0.18, "adatom's_rough_share_of_the_motion_along_the_path": 0.9, "atoms_around_the_adatom_A": "Au 0.00 0.00 0.00; Au 0.77 -1.44 -2.06; Au -0.86 1.39 -2.06; Au 2.07 1.19 -1.89; Au -2.17 -1.25 -1.89; Au 0.69 3.80 -1.98; Au 3.63 -1.30 -1.98"}, "other site 1": {"energy_over_the_lowest_site_eV": 0.04, "place": "an hcp hollow (above an atom of the second layer)", "nearest_neighbours_A": "3 Au at 2.69", "height_over_the_clean_slab's_outermost_atom_A": 2.02, "most_displaced_atom_of_the_slab": "Au, by 0.10 Å", "adatom's_Bader_charge_e": -0.08, "adatom's_Hirshfeld_moment_muB": 0.0, "change_in_the_work_function_eV": -0.2, "atoms_around_the_adatom_A": "Au 0.00 0.00 0.00; Au 1.53 0.88 -2.03; Au 0.00 -1.77 -2.03; Au -1.53 0.88 -2.03; Au 0.00 3.37 -2.02; Au 2.92 -1.69 -2.02; Au -2.92 -1.69 -2.02"}}, "clean_surface": {"work_function_eV": {"r²SCAN+rVV10": 5.18, "PBEsol": 5.23, "RPBE": 4.95}, "top_layer's_d_band_centre_from_the_Fermi_level_eV": {"r²SCAN+rVV10": {"Au": -3.71}}}, "free_atom": {"moment_muB": {"r²SCAN+rVV10": 1.0, "PBEsol": 1.0, "RPBE": 1.0}}, "run_times": ["r²SCAN+rVV10 relaxation of a bulk metal in the DFT code (1 atoms): 8 s on 8 vCPUs (AMD EPYC).", "r²SCAN+rVV10 relaxation of a clean slab (64 atoms): 400 s on 16 vCPUs (AMD EPYC).", "search for sites and paths on the learned potential PET-MAD-S v1.6.0 (65 atoms): 238 s on 8 vCPUs (AMD EPYC).", "r²SCAN+rVV10 single points that steer the search in the DFT code, 2 runs (65 atoms): 65 to 617 s each on 16 vCPUs (Intel Xeon).", "search for sites and paths on the learned potential PET-MAD-S v1.6.0, corrected to the DFT points so far, 2 runs (65 atoms): 208 to 280 s each on 8 vCPUs (AMD EPYC).", "r²SCAN+rVV10 points that settle a minimum, and its search for lower states, in the DFT code, 2 runs (65 atoms): 476 to 524 s each on 16 vCPUs (Intel Xeon).", "r²SCAN+rVV10 points that settle a saddle, and its search for lower states, in the DFT code (65 atoms): 987 s on 16 vCPUs (Intel Xeon).", "r²SCAN+rVV10 single point of a clean slab, with the search for lower states, in the DFT code (64 atoms): 299 s on 16 vCPUs (AMD EPYC).", "r²SCAN+rVV10 states of a free atom in the DFT code (1 atoms): 21 s on 8 vCPUs (AMD EPYC).", "r²SCAN+rVV10 single points for the adatom's vibrations in the DFT code, 2 runs (65 atoms): 266 to 433 s each on 16 vCPUs (Intel Xeon).", "PBEsol relaxation of a bulk metal in the DFT code (1 atoms): 7 s on 8 vCPUs (AMD EPYC).", "PBEsol relaxation of a clean slab, 2 runs (64 atoms): 18 to 185 s each on 16 vCPUs (AMD EPYC).", "PBEsol single point of a clean slab, with the search for lower states, in the DFT code (64 atoms): 193 s on 16 vCPUs (AMD EPYC).", "PBEsol states of a free atom in the DFT code (1 atoms): 10 s on 8 vCPUs (AMD EPYC).", "PBEsol points that settle a minimum, and its search for lower states, in the DFT code, 2 runs (65 atoms): 206 to 223 s each on 16 vCPUs (AMD EPYC).", "PBEsol points that settle a saddle, and its search for lower states, in the DFT code (65 atoms): 346 s on 16 vCPUs (Intel Xeon).", "RPBE relaxation of a bulk metal in the DFT code (1 atoms): 7 s on 8 vCPUs (AMD EPYC).", "RPBE relaxation of a clean slab, 2 runs (64 atoms): 19 to 195 s each on 16 vCPUs (AMD EPYC).", "RPBE single point of a clean slab, with the search for lower states, in the DFT code (64 atoms): 187 s on 16 vCPUs (AMD EPYC).", "RPBE states of a free atom in the DFT code (1 atoms): 9 s on 8 vCPUs (AMD EPYC).", "RPBE points that settle a minimum, and its search for lower states, in the DFT code, 2 runs (65 atoms): 239 to 320 s each on 16 vCPUs (AMD EPYC, Intel Xeon 6975P-C).", "RPBE points that settle a saddle, and its search for lower states, in the DFT code (65 atoms): 587 s on 16 vCPUs (AMD EPYC 9755)."]}